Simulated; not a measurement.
{"material": "Rh(111) on HfO₂(101) (tetragonal zirconia structure)", "family": "metal films on oxides and halides", "design": {"metal": "Rh(111)", "substrate": "t-HfO2(101)"}, "interface": "Rh(111) on HfO₂(101) (tetragonal zirconia structure)", "metal_structure": "fcc", "model": "A clean film on a clean face, at 0 K. It is strained to a common cell with at least six of its atoms to a layer, and never to a smaller one or a multiple of that, even where the two lattices match, so it usually meets the face at many different sites. The work of adhesion is the work to part them, or twice the metal's surface energy if that is less. The contact angle follows from it by the Young–Dupré equation.", "method": "r²SCAN+rVV10 with PAW at 450 eV, in the DFT code. The learned potential PET-MAD searched for the face's reconstruction and the film's placing, and DFT relaxed the lowest that it found, with the ceramic's lower half held and the film's outer layers rigid. There is no dipole correction. Each material's crystal and surface energy, and an insulator's band edges, were calculated once beforehand, and aren't among this design's timed runs.", "check_against_measurements": {"summary": "The work of adhesion was compared with published wetting, mostly read at second hand (Harding 1970, Ogino 1973, Li 1992, Gladkikh 2015, and others). Nearly all is of liquid drops, whose works were divided by 0.78, the median ratio of the liquids' measured tensions to the calculated surface energies. On 46 pairs, changes were 0.73 J/m² off, against 0.84 for predicting none, but changes of substrate alone were no better than predicting none, and Fe, Co and Ni on silica came out about 1 J/m² too low. So the least change is supported only for a change of metal. A single contact angle, fitted to all pairs, does better, at 0.60. Pairs that reacted in the laboratory were left out, though some are allowed here, such as Ti on MgO. The angle was not scored, and the height and the barrier are unchecked. Three pairs that were found later, on Y₂O₃ and BaTiO₃, were missed by 0.4 to 0.6 J/m², and leave those figures nearly as they are. Only 16 of the listed crystals were compared, so the rest are unchecked, as are films of Sb, Bi and compounds.", "properties": {"work of adhesion": {"bar": "missed, with an error in a change of 0.73 J/m² where at most 0.45 was allowed, and 73% of signs right where 80% were needed", "least_change_taken_as_resolved": "0.8 J/m²"}}, "failed": {"a work of adhesion's change between two substrates": "an error in a change of 0.68 J/m², against a bar of 0.45 and 0.60 for predicting no change"}}, "work_of_adhesion_J_per_m2": 1.54, "work_to_part_J_per_m2": 1.54, "work_to_part_before_sides_relax_J_per_m2": 1.86, "work_to_part_by_PET_MAD_J_per_m2": 1.07, "given_back_as_sides_relax_J_per_m2": {"film": 0.05, "ceramic": 0.27}, "contact_angle_degrees": 115, "metal_surface_energy_J_per_m2": 2.67, "ceramic_surface_energy_mean_of_both_faces_J_per_m2": 1.57, "first_layer_above_highest_ceramic_atom_angstrom": 2.02, "first_layer_to_nearest_ceramic_atom": {"Rh–O": {"least_angstrom": 2.06, "mean_angstrom": 2.58, "film_atoms": 7, "film_atoms_near_the_least": 3, "near_means_within_angstrom": 0.35}, "Rh–Hf": {"least_angstrom": 2.68, "mean_angstrom": 3.15, "film_atoms": 7, "film_atoms_near_the_least": 1, "near_means_within_angstrom": 0.35}}, "in_the_top_angstrom_of_a_cell_of_the_bare_face": "2 O and 2 Hf", "area_angstrom2": 44.9, "film_principal_strains": [0.0241, 0.0071], "angle_as_laid_between_film_shortest_in_plane_bond_and_face_shortest_repeat_degrees": 19.4, "k_mesh": [4, 4, 1], "electron_barrier_with_HSE06_edges_eV": 2.95, "ceramic_HSE06_gap_on_its_mesh_eV": 6.36, "barrier_range_over_the_middle_atoms_eV": 0.79, "barrier_definition": "The bulk's HSE06 conduction edge, lined up on the electrostatic potential at the slab's middle atoms, less the slab's r²SCAN+rVV10 Fermi level. The range is the span of those atoms' line-ups. That span is between single sites of a thin, relaxed slab, and isn't the mean's error. In 173 test designs the innermost atoms alone moved the mean by at most about 0.25 eV.", "bulk_HSE06_and_r2SCAN_edges_seconds_on_16_CPUs": 11, "structure_relaxed_by_PET_MAD": {"cell_angstrom": [[0.0, -7.137, 0.0], [6.285, -3.569, 0.0], [0.0, 0.0, 27.177]], "elements": ["O", "O", "O", "O", "Hf", "Hf", "Hf", "Hf", "O", "O", "O", "O", "O", "O", "O", "O", "Hf", "Hf", "Hf", "Hf", "O", "O", "O", "O", "O", "O", "O", "O", "Hf", "Hf", "Hf", "Hf", "O", "O", "O", "O", "Rh", "Rh", "Rh", "Rh", "Rh", "Rh", "Rh", "Rh", "Rh", "Rh", "Rh", "Rh", "Rh", "Rh", "Rh", "Rh", "Rh", "Rh", "Rh", "Rh", "Rh", "Rh", "Rh", "Rh", "Rh", "Rh", "Rh", "Rh"], "positions_angstrom": [[5.249, -5.54, 5.5], [5.249, -9.108, 5.5], [1.784, -7.182, 5.749], [1.784, -3.613, 5.749], [4.037, -7.074, 6.448], [4.037, -3.506, 6.448], [0.816, -5.418, 6.359], [0.816, -1.849, 6.359], [3.204, -5.347, 7.045], [3.204, -8.916, 7.045], [5.906, -7.262, 7.266], [5.906, -3.693, 7.266], [1.049, -5.47, 8.417], [1.049, -1.901, 8.417], [3.782, -7.137, 8.719], [3.782, -3.569, 8.719], [6.078, -7.137, 9.303], [6.078, -3.569, 9.303], [2.936, -5.353, 9.303], [2.936, -1.784, 9.303], [5.248, -5.376, 10.037], [5.193, -8.936, 9.764], [1.653, -7.271, 10.204], [1.671, -3.583, 10.203], [3.046, -5.408, 11.329], [3.162, -1.794, 11.473], [5.829, -7.282, 11.714], [5.799, -3.504, 11.715], [1.846, -7.19, 12.228], [1.802, -3.62, 12.234], [4.974, -5.402, 12.223], [4.948, -8.97, 12.518], [1.037, -5.423, 13.015], [0.891, -1.826, 12.754], [3.733, -6.966, 13.15], [3.658, -3.758, 13.152], [8.451, -12.012, 15.242], [7.51, -9.434, 15.111], [6.638, -14.035, 15.234], [5.757, -11.474, 15.23], [11.165, -12.509, 15.228], [10.258, -17.142, 15.138], [9.396, -14.517, 15.154], [8.158, -13.552, 17.344], [7.255, -10.952, 17.334], [6.359, -8.412, 17.364], [5.42, -13.022, 17.338], [10.849, -14.051, 17.374], [9.913, -11.495, 17.362], [9.045, -16.079, 17.295], [7.839, -15.067, 19.49], [6.941, -12.518, 19.49], [6.043, -9.969, 19.49], [5.145, -7.42, 19.49], [10.533, -15.577, 19.49], [9.635, -13.028, 19.49], [8.737, -10.479, 19.49], [8.438, -12.009, 21.677], [7.54, -9.46, 21.677], [6.642, -14.048, 21.677], [5.744, -11.499, 21.677], [11.131, -12.518, 21.677], [10.233, -17.107, 21.677], [9.335, -14.558, 21.677]]}, "structure_relaxed_by_DFT": {"cell_angstrom": [[0.0, -7.137, 0.0], [6.285, -3.569, 0.0], [0.0, 0.0, 27.177]], "elements": ["O", "O", "O", "O", "Hf", "Hf", "Hf", "Hf", "O", "O", "O", "O", "O", "O", "O", "O", "Hf", "Hf", "Hf", "Hf", "O", "O", "O", "O", "O", "O", "O", "O", "Hf", "Hf", "Hf", "Hf", "O", "O", "O", "O", "Rh", "Rh", "Rh", "Rh", "Rh", "Rh", "Rh", "Rh", "Rh", "Rh", "Rh", "Rh", "Rh", "Rh", "Rh", "Rh", "Rh", "Rh", "Rh", "Rh", "Rh", "Rh", "Rh", "Rh", "Rh", "Rh", "Rh", "Rh"], "positions_angstrom": [[5.249, -5.54, 5.5], [5.249, -9.108, 5.5], [1.784, -7.182, 5.749], [1.784, -3.613, 5.749], [4.037, -7.074, 6.448], [4.037, -3.506, 6.448], [0.816, -5.418, 6.359], [0.816, -1.849, 6.359], [3.204, -5.347, 7.045], [3.204, -8.916, 7.045], [5.906, -7.262, 7.266], [5.906, -3.693, 7.266], [1.049, -5.47, 8.417], [1.049, -1.901, 8.417], [3.782, -7.137, 8.719], [3.782, -3.569, 8.719], [6.078, -7.137, 9.303], [6.078, -3.569, 9.303], [2.936, -5.353, 9.303], [2.936, -1.784, 9.303], [5.233, -5.376, 9.99], [5.187, -8.935, 9.734], [1.66, -7.256, 10.183], [1.677, -3.591, 10.182], [3.054, -5.407, 11.32], [3.165, -1.792, 11.447], [5.826, -7.27, 11.664], [5.786, -3.51, 11.654], [1.867, -7.194, 12.208], [1.811, -3.623, 12.21], [4.978, -5.392, 12.193], [4.967, -8.966, 12.492], [1.012, -5.432, 12.942], [0.902, -1.824, 12.713], [3.751, -6.971, 13.109], [3.666, -3.748, 13.107], [8.438, -12.017, 15.164], [7.518, -9.436, 15.047], [6.648, -14.034, 15.167], [5.763, -11.492, 15.164], [11.168, -12.515, 15.17], [10.261, -17.148, 15.088], [9.398, -14.527, 15.098], [8.159, -13.556, 17.287], [7.26, -10.968, 17.281], [6.366, -8.428, 17.304], [5.427, -13.029, 17.283], [10.846, -14.058, 17.313], [9.916, -11.5, 17.298], [9.045, -16.089, 17.234], [7.843, -15.075, 19.417], [6.946, -12.526, 19.417], [6.048, -9.977, 19.417], [5.15, -7.428, 19.417], [10.537, -15.584, 19.417], [9.639, -13.035, 19.417], [8.741, -10.486, 19.417], [8.442, -12.016, 21.604], [7.544, -9.467, 21.604], [6.646, -14.055, 21.604], [5.748, -11.506, 21.604], [11.136, -12.526, 21.604], [10.238, -17.114, 21.604], [9.34, -14.565, 21.604]]}, "run_times": ["search of a film's placings with PET-MAD (64 atoms): 48 s on 16 vCPUs (Intel Xeon).", "r²SCAN+rVV10 relaxation of a slab, 5 runs (28 to 64 atoms): 46 to 209 s each on 16 vCPUs (AMD EPYC, Intel Xeon).", "r²SCAN+rVV10 levels of a slab (64 atoms): 64 s on 16 vCPUs (AMD EPYC)."]}